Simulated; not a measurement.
{"formula": "La3Au4Zn2", "space_group": "Amm2", "property": "orbital make-up of the electronic states", "method": {"name": "r²SCAN, with Löwdin's projections of the states", "program": "our DFT code", "known_error": "In our tests on 61 crystals, our DFT code and VASP agreed within 0.05 eV on a centre and 1 point on a share nine times in ten, but another choice of orbitals often changes a share by 10 to 60% of itself, and typically moves a centre by 0.1 eV, or by 0.3 for an early metal's d and 0.7 for a metal's p."}, "notes": ["Our DFT code projects the states on free atoms' orbitals, made orthogonal by Löwdin's method, and our own script averages over energy, so counts and shares are approximate.", "A shell's centre is the mean energy of the middle 80% of its filled states, over all its element's atoms, and its marks are the means around their 10% and 90% points. Its count includes its share of the bonds, so a formally empty shell has one too.", "In our tests against measurement (in arXiv:1505.05245 and arXiv:2007.11150), r²SCAN put the d states of Zn and Cd 1.6 to 3.2 eV too high.", "Energies are from the Fermi level, and states are counted down to −12 eV, or −17 for La 5d and Zn 3d. A shell may have gaps between its marks, so its centre is a mean and needn't be a level. Weight in a distant band can pull a mark far out, and the centre too.", "Densities of states are of both spins, and are converged to about 5%, except beside narrow peaks and in dips. Those at the Fermi level are averaged over about 0.1 eV, so beside a steep edge they take in its tail.", "The rest of the states lies in shells that aren't named, such as most elements' outer s, or in no orbital, as between the atoms. Most metals' empty p shells aren't projected on, so their neighbours' counts and shares take in part of that weight.", "The d shell of La is wide enough to take in part of the neighbours' states, so its weight in the filled states and at the Fermi level can be too high.", "The f shell of La is empty in the free atom, so its count is mixed in from other states, and its weight in the filled states and at the Fermi level depends much on the projection.", "These states are calculated without spin–orbit coupling, which would split Au 5d."], "caution": "The crystal's structure or ground state is in some doubt; see the notes after the results.", "structure": {"cell": {"a": 4.029, "b": 13.108, "c": 7.968}, "sites": [["La", "2a", 0, 0, 0], ["La", "4d", 0, 0.1924, 0.3803], ["Au", "2a", 0, 0, 0.6181], ["Au", "2b", 0.5, 0, 0.3237], ["Au", "4e", 0.5, 0.1768, 0.074], ["Zn", "4e", 0.5, 0.1238, 0.714]], "relaxed_in": "r²SCAN", "starting_structure": "a guess, made by putting other elements into another crystal's structure, and relaxing or resizing it with learned potentials"}, "values": {"filled_shells": {"La 5d": {"electrons_per_atom": 2.4, "centre_eV": -2.57, "lower_mark_eV": -5.9, "upper_mark_eV": -0.2}, "La 4f": {"electrons_per_atom": 0.2, "centre_eV": -2.17, "lower_mark_eV": -5.5, "upper_mark_eV": -0.1}, "Au 5d": {"electrons_per_atom": 9.6, "centre_eV": -5.02, "lower_mark_eV": -5.8, "upper_mark_eV": -4.0}, "Zn 3d": {"electrons_per_atom": 10.0, "centre_eV": -7.31, "lower_mark_eV": -7.5, "upper_mark_eV": -6.9}}, "states_at_the_fermi_level_per_eV_per_atom": 0.64, "mean_states_per_eV_per_atom_in_ranges_from_the_fermi_level": {"−1.5 to 0 eV": 0.45, "−0.3 to 0 eV": 0.65, "0 to 0.3 eV": 0.72, "0 to 1.5 eV": 0.67}, "shares_at_the_fermi_level_percent": {"La 5d": 55, "La 4f": 7, "Au 5d": 4, "the rest": 34}, "states_at_the_fermi_level_per_eV_per_atom_of_its_element": {"La 5d": 1.06, "La 4f": 0.14, "Au 5d": 0.055, "Zn 3d": 0.006}}, "ground_state": {"method": "r²SCAN", "program": "our DFT code", "energy_above_hull_meV_per_atom": 36, "magnetic_order": "none"}, "notes_on_the_results": {"notes": ["Within 1.5 eV of the Fermi level the density of states, per eV and atom and averaged over about 0.1 eV, is highest (1.11) at the upper end of that range. Within 1.5 eV of the Fermi level it is lowest (0.23) at −1.35 eV.", "The remaining notes are on the crystal's structure and ground state.", "The crystal lies 36 meV per atom above another structure of this formula, one from OQMD in space group C2/m."]}, "run_times": {"this_property": ["Our DFT code, r²SCAN single point with density of states (9 atoms, 225 k-points, 1,600-point k-mesh for the density of states): 43 s on 16 vCPUs (AMD EPYC)."]}}